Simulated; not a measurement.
{"step": "H2O2* → OOH* + H*", "covered_by": "(EtCp)*, 3 in the cell, or 1.9 a nm²", "abbreviations": {"EtCp": "ethylcyclopentadienyl, C7H9"}, "face": "Rh(111)", "about": "Part of a network of reactions for the thermal atomic layer deposition of Rh on itself. The slab was cut from the crystal at rev-vdW-DF2's lattice (a = 3.811 Å), and is 6.6 Å thick, with its lowest 50% of atoms held. In rev-vdW-DF2's tests of this slab with Cl, CO and an adatom, a finer k-mesh than the energies' moved an energy of adsorption by up to 0.01 eV (0.6%), a wider cell (where the site was the same) by 0.04 eV (2.1%), and more held layers by 0.06 eV (3.0%), where the percentages are of those energies' mean size. The clean slab has no moment in rev-vdW-DF2, but r²SCAN+rVV10 has a magnetic state that is 3 meV an atom lower, which isn't used.", "method": "Plane-wave PAW DFT in our DFT code. rev-vdW-DF2 made the structures and vibrations, from starts that learned potentials proposed, and r²SCAN+rVV10, optB88-vdW and RPBE are single points on those structures. optB88-vdW is close kin to rev-vdW-DF2, so their agreement shows little. RPBE has no dispersion, so it binds large fragments too weakly, to the slab and to each other. A star marks what is adsorbed. Energies are electronic, with no zero-point energy unless they say so. PET-MAD ran with D3 dispersion. The slab is Rh100, with its lowest 50 atoms held, in a cell of 1.57 nm² by 25 Å, with a dipole correction. Its k-mesh is 2×2 shifted for structures and 3×3 for energies, which are extrapolated from a Gaussian smearing of 0.2 eV. Each energy had a search for lower electronic states. rev-vdW-DF2's also tested for a magnet, and the other methods have spin only where it found one. In a bond or a structure the slab's atoms are marked (s) and the layer's (l), and z is from the slab's highest atom under the layer alone. Atoms count as bonded within 1.22 times the sum of their covalent radii plus 0.1 Å, and hollows of different stacking aren't told apart. Wavenumbers are with the slab held still, so by the reduced mass the stretch of a bond to one of its atoms is too low, by up to about half where that atom is much the lighter. The layer is held still too, so the stretch of a heavy atom's bond to one of its light atoms can be several times too low. The layer's copies are spectators, and whatever the equation names is added to them. Every structure has that same count, which stay whole on the slab but are arranged anew, and its energy is taken against the layer alone, as its own search arranged it, which needn't be the lowest way. What is added can squeeze the spectators into the rest of a small cell, which can cost more than on a wide face at this coverage. Only a metal atom that is added, bare or in a complex, may bond to spectators, and not if one of its ligands is their like. Any other bond to one counts as another species, and so as another step. Whether such a layer would form, or last at a process's temperature, isn't tested here. Each reactant and product is at its lowest found, in a cell of its own with the whole layer.", "the_layer_alone_in_rev-vdW-DF2": {"copies_by_their_bonds": {"C to 1 Rh (×5)": 3}}, "search": "The learned potential PET-MAD began 18 scans and 40 guesses with the bonds half made, tried tops in 64 further arrangements of the spectators, and refined the lowest. DFT tried 3 of its lowest paths, and a lower one may exist. Moves between sites, of the spectators too, are taken to be faster than the step.", "known_errors": ["Against 15 barriers of small molecules on Ru, Rh, Ir and NiAl, derived from measurements (three are those of functionals that match molecular beams, one of them RPBE), the mean absolute error was 0.41 eV (46% of the mean size) in rev-vdW-DF2, 0.50 (55%) in r²SCAN+rVV10, 0.35 (39%) in optB88-vdW and 0.16 (18%) in RPBE. On average rev-vdW-DF2 put the 7 from the gas 0.56 eV (77%) too low, the 5 splittings on the surface 0.29 eV (31%) too low and the 3 recombinations 0.28 eV (22%) too high. In rev-vdW-DF2, 29 differences between them of over 0.2 eV (0.87 on average) were 58% off, and 86% had the right sign. So rev-vdW-DF2 missed our pass mark (0.2 eV and 25%, with differences under 50% off and 85% right in sign). RPBE met it. Trends between faces are barely tested. No measured case had a halogen, a precursor or a large ligand, or was on Mo or a silicide.", "That check is of clean faces. Among spectators only two values were checked, water's binding among O on Ru and CO's barrier to burning among O on Rh (with 0.44 of a layer, against the measured 0.5), and the mean absolute error was 0.18 eV (20% of the mean size) in rev-vdW-DF2, 0.33 (37%) in r²SCAN+rVV10, 0.18 (21%) in optB88-vdW and 0.27 (30%) in RPBE. These are too few for a pass.", "A lower arrangement may exist. A fragment that is no step's reactant has seldom had such a start.", "Of 161 random states and tops on covered faces, a search twice as long from another seed found one lower by over 0.1 eV for 29 (18%), by 1.12 eV at most, and only a higher one for 25. It found one for 1 of the 2 that had none.", "In 14 random cases with no spin in the narrower cells, VASP's r²SCAN+rVV10 gave the saddles' heights over their two ends within 0.008 eV of this program's on average (1.0% of their mean size), and 0.04 eV at worst."], "outcome": "The top is a saddle that was converged on DFT's forces, with a negative curvature along its mode. DFT relaxations from its two sides gave the structures before and after it. Those could stop at 0.05 eV/Å, so either may be a shelf and no true minimum.", "top_above_the_reactants_eV": {"covered": {"rev-vdW-DF2": 0.5, "r²SCAN+rVV10": 0.53, "optB88-vdW": 0.52}}, "top_above_the_free_molecule_eV": {"covered": {"rev-vdW-DF2": -0.16, "r²SCAN+rVV10": -0.22, "optB88-vdW": -0.2, "RPBE": 0.43, "range": "0.65 eV, 257% of their mean size (0.06 eV without RPBE)", "signs": "differ, but only by RPBE's"}}, "rates": {"about": "By transition-state theory, at kT/h over the highest in free energy of the top and the two sides, with no tunnelling, diffusion or count of equivalent paths. Where two fragments meet, a constant is per site, and is to be multiplied by both coverages. The adsorbate's atoms vibrate harmonically on a rigid slab, with imaginary modes and those under 50 cm⁻¹ raised to that, which understates the entropy of what is loosely bound. They leave out the layer's own vibrations and the entropy of its arrangements. The products apart have no energy here, so no rise to them is counted.", "°C": [200, 300, 400], "forward": {"rev-vdW-DF2_zero_point_change_to_the_top_eV": -0.19, "rev-vdW-DF2_prefactor_over_the_top_at_300_°C_per_s": "2.8e+12", "log10_rate_constant_per_s": {"rev-vdW-DF2": [9.1, 9.7, 10.2], "r²SCAN+rVV10": [8.7, 9.4, 9.9], "optB88-vdW": [8.9, 9.6, 10.0], "RPBE": [6.7, 7.8, 8.5], "range": [2.4, 1.9, 1.7], "range_without_RPBE": [0.4, 0.3, 0.3]}}, "from_the_gas": {"about": "Of an ideal gas that is trapped at every collision, and then either leaves or takes this step, on 15 sites a nm². It assumes a free way to where the path begins, which may be a ready hole in the layer, so the real chance may be orders of magnitude lower.", "collisions_per_site_and_s_at_10_Pa": [14000.0, 13000.0, 12000.0], "log10_chance_per_collision_if_the_way_in_is_free": {"rev-vdW-DF2": [-0.2, -0.5, -0.8], "r²SCAN+rVV10": [-0.1, -0.2, -0.4], "optB88-vdW": [-0.1, -0.3, -0.5], "RPBE": [-6.2, -5.6, -5.1], "range": [6.1, 5.4, 4.7], "range_without_RPBE": [0.1, 0.3, 0.4]}}}, "in_rev-vdW-DF2": {"apart": {"H2O2*": "O to 1 Rh", "H*": "H to 3 Rh"}, "along_the_path": {"before": {"eV_against_the_top_on_the_structures_mesh": -0.47, "parting_O3–H4_Å": 0.99, "bonded": "O to 1 Rh"}, "top": {"eV_against_the_top_on_the_structures_mesh": 0.0, "parting_O3–H4_Å": 1.47, "bonded": "O to 1 Rh; H to 1 Rh"}, "after": {"eV_against_the_top_on_the_structures_mesh": -0.53, "parting_O3–H4_Å": 3.18, "bonded": "O to 1 Rh; H to 3 Rh"}}, "at_the_top": {"bonds_to_the_slab_Å": {"O3–Rh(s)": [2.09], "H4–Rh(s)": [1.72]}, "own_bonds_Å": {"O1–H2": 1.0, "O1–O3": 1.48}, "bader_charge_e": -0.36, "bader_charges_e": {"O1": -0.58, "H2": 0.5, "O3": -0.44, "H4": 0.16}, "work_function_eV": {"the_layer_alone": 3.77, "with_it": 4.05}, "wavenumbers_cm-1": "632i 79 96 219 227 303 381 595 724 960 1292 3174", "to_the_nearest_spectators_Å": ["O1–H(l) 2.55", "O1–H(l) 2.71", "O3–H(l) 2.97"], "structure_Å": "O1 0.00 0.00 2.64; H2 0.17 -0.64 1.90; O3 -0.31 1.23 1.89; H4 -1.60 1.16 1.20; Rh(s) 0.09 1.11 -0.16; Rh(s) -2.62 1.11 -0.18; H(l) 2.38 0.88 2.38; H(l) -2.46 -1.08 2.28; H(l) -1.56 3.91 2.16"}}, "notes": ["OOH* has no energy on this layer, as no state was found in which both stay whole, with no bond between them that would count as another species.", "Some of the clean face's values are from a cell of another width.", "The clean face's top is no saddle."], "doubts": ["The barrier to getting through the layer from the gas has no estimate here, and may be what limits this step.", "Some of these results are doubtful; see the notes after them."], "notes_on_the_results": {"doubts": ["In rev-vdW-DF2 1 of 3 starts of H2O2* on the clean face didn't stay as they were. The lowest of those became 2 OH*, 2.79 eV below the given state, which may be short-lived."]}, "run_times": ["a search for a fragment's layers with the learned potential PET-MAD (196 atoms): 5,414 s on 16 vCPUs (AMD EPYC).", "anneals by molecular dynamics, and relaxations with a learned potential, and not DFT (148 atoms): 151 s on one shared H100.", "relaxations with a learned potential, and not DFT (148 atoms): 2 s on one shared H100.", "rev-vdW-DF2 relaxation of a slab in our DFT code, 4 runs (148 atoms): 280 to 813 s each on 16 vCPUs (AMD EPYC).", "rev-vdW-DF2 single point on a slab in our DFT code, with a search for lower electronic states, 4 runs (148 to 152 atoms): 108 to 1,848 s each on 16 vCPUs (AMD EPYC, Intel Xeon).", "a search for a fragment's poses with the learned potential PET-MAD (104 atoms): 312 s on 16 vCPUs (Intel Xeon).", "a search for a step's saddles with the learned potential PET-MAD, 2 runs (104 to 152 atoms): 1,473 to 1,557 s each on 16 vCPUs (AMD EPYC, Intel Xeon).", "a search for a fragment's poses among spectators with the learned potential PET-MAD (152 atoms): 961 s on 16 vCPUs (AMD EPYC).", "rev-vdW-DF2 search for a saddle and its ends in our DFT code, with the learned potential PET-MAD choosing the steps (152 atoms): 3,041 s on 16 vCPUs (AMD EPYC).", "r²SCAN+rVV10 single point on a slab in our DFT code, with a search for lower electronic states, 2 runs (148 to 152 atoms): 404 to 562 s each on 16 vCPUs (AMD EPYC).", "optB88-vdW single point on a slab in our DFT code, with a search for lower electronic states, 2 runs (148 to 152 atoms): 185 to 377 s each on 16 vCPUs (AMD EPYC).", "RPBE single point on a slab in our DFT code, with a search for lower electronic states, 2 runs (148 to 152 atoms): 139 to 149 s each on 16 vCPUs (AMD EPYC, Intel Xeon).", "rev-vdW-DF2 force constants of an adsorbate by finite differences in our DFT code (152 atoms): 881 s on 16 vCPUs (AMD EPYC)."]}